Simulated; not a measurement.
{"series": "Pt(MeCp)(CH3)3* → Pt(cyclo[C(CH2)CHCHCHCH])(CH3)3* + H* (MeCp is methylcyclopentadienyl, C6H7), on the clean faces of conductors", "what_changes": "the face", "about": "These values are gathered from the members' own records, and the series may have further members that aren't given here. A pair of members is compared in the methods that have both. The methods disagree on it if two put it in opposite orders, each by more than any stated margin, and it's otherwise too close to tell if one is within that margin. Signs are counted likewise. A percentage is null where the mean size is within the margin. Agreement between methods doesn't show that they're right.", "quantities": [{"quantity": "the reaction's energy, in eV", "methods_and_checks": ["Plane-wave PAW DFT. rev-vdW-DF2 made the structures and vibrations, from starts that learned potentials proposed, and r²SCAN+rVV10, optB88-vdW and RPBE are single points on those structures. optB88-vdW is close kin to rev-vdW-DF2, so their agreement shows little, and RPBE has no dispersion, so it binds large fragments too weakly. A star marks what is adsorbed. Each fragment is alone in its cell on a clean face, where a film that grows is crowded and rough. Energies are electronic, with no zero-point energy unless they say so. Against 9 binding energies of H, O and small molecules on Ru, Rh and Ir, derived from measurements, the mean absolute error was 0.33 eV (29% of the mean size) in rev-vdW-DF2, 0.49 (43%) in r²SCAN+rVV10, 0.33 (29%) in optB88-vdW and 0.29 (25%) in RPBE. In rev-vdW-DF2, all of them were too strong. RPBE's error is mostly that of NH₃ and two alkanes, which it binds too weakly or not at all. In rev-vdW-DF2, 7 differences between them of over 0.2 eV (0.61 on average) were 25% off, and 100% had the right sign. So rev-vdW-DF2 missed our pass mark (0.2 eV and 25%, with differences under 50% off and 85% right in sign). Trends between faces are barely tested. No measured case had a halogen, a precursor or a large ligand, or was on Mo or a compound. In all 26 whole reactions that were checked against tabulated enthalpies (of metal halides, carbonyls and RuO₄), all four methods put the way from the gaseous precursor to the film too far uphill, by a mean 1.6 to 1.9 eV a molecule (47% to 57% of the mean size). Their spread doesn't show this error, and how it's shared among the steps is unknown."], "members": [{"member": "Pt(111)", "note": "Pt(MeCp)(CH3)3* is taken as it lands from the gas, with no full bond from its Pt to the slab. A form with one may be much lower, and may be the one in which it lands on another face. Pt(cyclo[C(CH2)CHCHCHCH])(CH3)3* has a ring that lies on the slab, and holds its Pt by only one carbon, so it's well on the way to splitting.", "rev-vdW-DF2": -1.36, "r²SCAN+rVV10": -1.67, "optB88-vdW": -1.22, "RPBE": -0.23}, {"member": "PtSi(011)", "note": "Pt(MeCp)(CH3)3* is taken as it lands from the gas, with no full bond from its Pt to the slab. A form with one may be much lower, and may be the one in which it lands on another face. Pt(cyclo[C(CH2)CHCHCHCH])(CH3)3* has a pose 0.97 eV lower in rev-vdW-DF2 that counts as broken, though its Pt–C distance is only 2.72 Å, so its energy depends on where a bond is taken to end.", "rev-vdW-DF2": -0.86, "r²SCAN+rVV10": -1.14, "optB88-vdW": -0.8, "RPBE": -0.75}], "agreement": {"margin": 0.05, "all methods but RPBE": {"on_each_member's_sign": {"agree": 2, "disagree": 0}, "on_each_pair's_order": {"agree": 1, "disagree": 0}}, "all methods": {"on_each_member's_sign": {"agree": 2, "disagree": 0}, "on_each_pair's_order": {"agree": 0, "disagree": 1}}, "r²SCAN+rVV10 against rev-vdW-DF2": {"on_each_member's_sign": {"agree": 2, "disagree": 0}, "on_each_pair's_order": {"agree": 1, "disagree": 0}, "mean_difference": -0.295, "mean_absolute_difference_as_percent_of_the_mean_size": 26.6, "mean_absolute_difference_in_changes_between_members_as_percent_of_their_mean_size": 6.0}, "optB88-vdW against rev-vdW-DF2": {"on_each_member's_sign": {"agree": 2, "disagree": 0}, "on_each_pair's_order": {"agree": 1, "disagree": 0}, "mean_difference": 0.1, "mean_absolute_difference_as_percent_of_the_mean_size": 9.0, "mean_absolute_difference_in_changes_between_members_as_percent_of_their_mean_size": 16.0}, "RPBE against rev-vdW-DF2": {"on_each_member's_sign": {"agree": 2, "disagree": 0}, "on_each_pair's_order": {"agree": 0, "disagree": 1}, "mean_difference": 0.62, "mean_absolute_difference_as_percent_of_the_mean_size": 55.9, "mean_absolute_difference_in_changes_between_members_as_percent_of_their_mean_size": 204.0}}}, {"quantity": "the barrier, as the rise from the reactants to the highest of them, the top and the products, in eV", "methods_and_checks": ["Plane-wave PAW DFT. rev-vdW-DF2 made the structures and vibrations, from starts that learned potentials proposed, and r²SCAN+rVV10, optB88-vdW and RPBE are single points on those structures. optB88-vdW is close kin to rev-vdW-DF2, so their agreement shows little, and RPBE has no dispersion, so it binds large fragments too weakly. A star marks what is adsorbed. Each fragment is alone in its cell on a clean face, where a film that grows is crowded and rough. Energies are electronic, with no zero-point energy unless they say so. Against 15 barriers of small molecules on Ru, Rh, Ir and NiAl, derived from measurements (three are those of functionals that match molecular beams, one of them RPBE), the mean absolute error was 0.41 eV (46% of the mean size) in rev-vdW-DF2, 0.50 (55%) in r²SCAN+rVV10, 0.35 (39%) in optB88-vdW and 0.16 (18%) in RPBE. On average rev-vdW-DF2 put the 7 from the gas 0.56 eV (77%) too low, the 5 splittings on the surface 0.29 eV (31%) too low and the 3 recombinations 0.28 eV (22%) too high. In rev-vdW-DF2, 29 differences between them of over 0.2 eV (0.87 on average) were 58% off, and 86% had the right sign. So rev-vdW-DF2 missed our pass mark (0.2 eV and 25%, with differences under 50% off and 85% right in sign). RPBE met it. Trends between faces are barely tested. No measured case had a halogen, a precursor or a large ligand, or was on Mo or a silicide. In all 26 whole reactions that were checked against tabulated enthalpies (of metal halides, carbonyls and RuO₄), all four methods put the way from the gaseous precursor to the film too far uphill, by a mean 1.6 to 1.9 eV a molecule (47% to 57% of the mean size). Their spread doesn't show this error, and how it's shared among the steps is unknown."], "members": [{"member": "Pt(111)", "note": "Pt(MeCp)(CH3)3* is taken as it lands from the gas, with no full bond from its Pt to the slab. A form with one may be much lower, and may be the one in which it lands on another face. Pt(cyclo[C(CH2)CHCHCHCH])(CH3)3* has a ring that lies on the slab, and holds its Pt by only one carbon, so it's well on the way to splitting.", "rev-vdW-DF2": 0.82, "r²SCAN+rVV10": 0.84, "optB88-vdW": 0.84, "RPBE": 0.97}, {"member": "PtSi(011)", "note": "Pt(MeCp)(CH3)3* is taken as it lands from the gas, with no full bond from its Pt to the slab. A form with one may be much lower, and may be the one in which it lands on another face. Pt(cyclo[C(CH2)CHCHCHCH])(CH3)3* has a pose 0.97 eV lower in rev-vdW-DF2 that counts as broken, though its Pt–C distance is only 2.72 Å, so its energy depends on where a bond is taken to end.", "rev-vdW-DF2": 0.85, "r²SCAN+rVV10": 0.82, "optB88-vdW": 0.86, "RPBE": 0.85}], "agreement": {"margin": 0.05, "all methods but RPBE": {"on_each_member's_sign": {"agree": 2, "disagree": 0}, "on_each_pair's_order": {"agree": 0, "disagree": 0, "too_close_to_tell": 1}}, "all methods": {"on_each_member's_sign": {"agree": 2, "disagree": 0}, "on_each_pair's_order": {"agree": 0, "disagree": 0, "too_close_to_tell": 1}}, "r²SCAN+rVV10 against rev-vdW-DF2": {"on_each_member's_sign": {"agree": 2, "disagree": 0}, "on_each_pair's_order": {"agree": 0, "disagree": 0, "too_close_to_tell": 1}, "mean_difference": -0.005, "mean_absolute_difference_as_percent_of_the_mean_size": 3.0, "mean_absolute_difference_in_changes_between_members_as_percent_of_their_mean_size": null}, "optB88-vdW against rev-vdW-DF2": {"on_each_member's_sign": {"agree": 2, "disagree": 0}, "on_each_pair's_order": {"agree": 0, "disagree": 0, "too_close_to_tell": 1}, "mean_difference": 0.015, "mean_absolute_difference_as_percent_of_the_mean_size": 1.8, "mean_absolute_difference_in_changes_between_members_as_percent_of_their_mean_size": null}, "RPBE against rev-vdW-DF2": {"on_each_member's_sign": {"agree": 2, "disagree": 0}, "on_each_pair's_order": {"agree": 0, "disagree": 0, "too_close_to_tell": 1}, "mean_difference": 0.075, "mean_absolute_difference_as_percent_of_the_mean_size": 9.0, "mean_absolute_difference_in_changes_between_members_as_percent_of_their_mean_size": null}}}]}